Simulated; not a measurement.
{"series": "Capture at the (0/-1) level of Mn on a group-IV site, in several hosts", "what_changes": "the host", "about": "These values are gathered from the members' own records, and the series may have further members that aren't given here. A pair of members is compared in the methods that have both. The methods disagree on it if two put it in opposite orders, each by more than any stated margin, and it's otherwise too close to tell if one is within that margin. Signs are counted likewise. A percentage is null where the mean size is within the margin. Agreement between methods doesn't show that they're right.", "quantities": [{"quantity": "the level above the valence band, in eV", "methods_and_checks": ["DFT, in supercells of 120 to 224 sites, with the screened hybrid HSE06, r²SCAN with 1/ε∞ of exact exchange (DD-r²SCAN), the middle-range hybrid HISS and plain r²SCAN. Each has its own band edges and its own curves, along the line between the two charges' minima. A small v is a vacancy. HSE06's levels passed their lab check, missing 55 measured ones, mostly in Si, Ge and GaN, by 0.13 eV on average (10% of the gap), while HISS's and r²SCAN's failed it. HSE06's differences within a host missed by 0.14 eV, nearly their own mean size, its only three in oxides were about 0.4 eV too shallow, and no gate oxide or silicon nitride was checked."], "members": [{"member": "Mn_Ge in germanium", "note": "Its own record has further notes.", "HSE06": 0.19, "DD-r²SCAN": 0.22, "r²SCAN": 0.18}, {"member": "Mn_Si in SiGe, ordered as zinc blende (the real alloy is random)", "note": "Its own record has further notes.", "HSE06": 0.38, "DD-r²SCAN": 0.41, "HISS": 0.48, "r²SCAN": 0.33}, {"member": "Mn_Si in silicon", "note": "Its own record has further notes.", "HSE06": 0.62, "DD-r²SCAN": 0.64, "HISS": 0.76, "r²SCAN": 0.52}, {"member": "Mn_Si in 3C-SiC", "note": "Its own record has further notes.", "HSE06": 1.61, "DD-r²SCAN": 1.76, "HISS": 1.73, "r²SCAN": 1.5}, {"member": "Mn_Si in 4H-SiC", "note": "It lies on the quasi-cubic site of Si.", "HSE06": 1.51, "DD-r²SCAN": 1.67, "HISS": 1.61, "r²SCAN": 1.44}, {"member": "Mn_C in diamond", "HSE06": 3.08, "DD-r²SCAN": 3.22, "HISS": 3.42, "r²SCAN": 2.57}]}, {"quantity": "the mean of the two charges' relaxation energies, in eV", "methods_and_checks": ["DFT, in supercells of 120 to 224 sites, with the screened hybrid HSE06, r²SCAN with 1/ε∞ of exact exchange (DD-r²SCAN), the middle-range hybrid HISS and plain r²SCAN. Each has its own band edges and its own curves, along the line between the two charges' minima. A small v is a vacancy. These missed their lab check: 20 in HSE06, mostly in GaN, were too large by 0.17 eV on average (53% of their mean), as an offset and not a factor, though changes within a host were good to 28%."], "members": [{"member": "Mn_Ge in germanium", "note": "Its own record has further notes."}, {"member": "Mn_Si in SiGe, ordered as zinc blende (the real alloy is random)", "note": "Its own record has further notes.", "HSE06": 0.08, "DD-r²SCAN": 0.07, "HISS": 0.11, "r²SCAN": 0.05}, {"member": "Mn_Si in silicon", "note": "Its own record has further notes.", "HSE06": 0.1, "DD-r²SCAN": 0.1, "HISS": 0.12, "r²SCAN": 0.07}, {"member": "Mn_Si in 3C-SiC", "note": "Its own record has further notes.", "HSE06": 0.35, "DD-r²SCAN": 0.34, "HISS": 0.34, "r²SCAN": 0.32}, {"member": "Mn_Si in 4H-SiC", "note": "It lies on the quasi-cubic site of Si.", "HSE06": 0.35, "DD-r²SCAN": 0.35, "HISS": 0.35, "r²SCAN": 0.34}, {"member": "Mn_C in diamond"}]}, {"quantity": "the classical barrier to capturing an electron, in eV, where the level is in the gap and the curves give one under 2.5", "methods_and_checks": ["DFT, in supercells of 120 to 224 sites, with the screened hybrid HSE06, r²SCAN with 1/ε∞ of exact exchange (DD-r²SCAN), the middle-range hybrid HISS and plain r²SCAN. Each has its own band edges and its own curves, along the line between the two charges' minima. A small v is a vacancy. These missed their lab check: half of 16 in HSE06 were 0.12 to 2.3 eV where the measured activation energy is under 0.09, so a high one doesn't show that the real capture is slow."], "members": [{"member": "Mn_Ge in germanium", "note": "Its own record has further notes. HSE06's, DD-r²SCAN's, HISS's and r²SCAN's rest on an extended curve."}, {"member": "Mn_Si in SiGe, ordered as zinc blende (the real alloy is random)", "note": "Its own record has further notes. HSE06's, DD-r²SCAN's, HISS's and r²SCAN's rest on an extended curve."}, {"member": "Mn_Si in silicon", "note": "Its own record has further notes. HSE06's, DD-r²SCAN's, HISS's and r²SCAN's rest on an extended curve."}, {"member": "Mn_Si in 3C-SiC", "note": "Its own record has further notes. DD-r²SCAN's and HISS's rest on an extended curve.", "r²SCAN": 0.01}, {"member": "Mn_Si in 4H-SiC", "note": "It lies on the quasi-cubic site of Si. HSE06's, DD-r²SCAN's, HISS's and r²SCAN's rest on an extended curve."}, {"member": "Mn_C in diamond", "note": "HSE06's is over 2.5."}]}, {"quantity": "the classical barrier to capturing a hole, in eV, where the level is in the gap and the curves give one under 2.5", "methods_and_checks": ["DFT, in supercells of 120 to 224 sites, with the screened hybrid HSE06, r²SCAN with 1/ε∞ of exact exchange (DD-r²SCAN), the middle-range hybrid HISS and plain r²SCAN. Each has its own band edges and its own curves, along the line between the two charges' minima. A small v is a vacancy. These missed their lab check: half of 16 in HSE06 were 0.12 to 2.3 eV where the measured activation energy is under 0.09, so a high one doesn't show that the real capture is slow."], "members": [{"member": "Mn_Ge in germanium", "note": "Its own record has further notes. HSE06's, DD-r²SCAN's and HISS's rest on an extended curve."}, {"member": "Mn_Si in SiGe, ordered as zinc blende (the real alloy is random)", "note": "Its own record has further notes. HSE06's is 0.3 to 0.5, by where the extension begins. HISS's and r²SCAN's rest on an extended curve."}, {"member": "Mn_Si in silicon", "note": "Its own record has further notes. HSE06's, DD-r²SCAN's and HISS's rest on an extended curve."}, {"member": "Mn_Si in 3C-SiC", "note": "Its own record has further notes. HSE06's, DD-r²SCAN's, HISS's and r²SCAN's rest on an extended curve."}, {"member": "Mn_Si in 4H-SiC", "note": "It lies on the quasi-cubic site of Si. HSE06's, DD-r²SCAN's, HISS's and r²SCAN's rest on an extended curve."}, {"member": "Mn_C in diamond", "note": "HSE06's is over 2.5."}]}]}